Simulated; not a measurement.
{"series": "Core levels after a step on bare monoclinic ZrO₂(-111): HfL₄ dissociates at its bond to L", "what_changes": "the ligand L", "about": "These values are gathered from the members' own records, and the series may have further members that aren't given here. A pair of members is compared in the methods that have both. The methods disagree on it if two put it in opposite orders, each by more than any stated margin, and it's otherwise too close to tell if one is within that margin. Signs are counted likewise. A percentage is null where the mean size is within the margin. Agreement between methods doesn't show that they're right.", "quantities": [{"quantity": "Hf 4f7/2 binding energy from the clean face's vacuum level, in eV", "methods_and_checks": ["Plane-wave PAW DFT in VASP 6.6.1, as the difference of total energies with and without a core hole, corrected on a surface for the hole's periodic images. Each functional takes the same structure, which r²SCAN+rVV10 in our DFT code relaxed, mostly from a learned potential's proposal. Each element's binding energies are tied to one measured line, so the functionals' agreement on their size shows little, and it's their changes between members that test them. The runs have a frozen core, and on our test molecules r²SCAN's 2p shifts of Al, Si, P and S were on average 6 to 7% larger than all-electron PySCF's, by up to 0.6 eV, and some metals' were off by as large a share or more. A small shift whose initial- and final-state parts nearly cancel can be off by a larger one. A member with unlike atoms of an element gives the sort that its note names. Unless the quantity names an element, that atom can be of another element from one member to the next, as the one that binds comes first. Outside metals each face has its own zero, its vacuum level, so a change of binding energy between faces includes that of their potentials, and spectra wouldn't show it as it stands. Members can differ in their site and coverage, and their own records have the known errors."], "members": [{"member": "Cl", "note": "4f7/2 of Hf in Cl3Hf, bonded to 3 Cl, and to 2 O of the surface; its sort is unchecked against measurements", "r²SCAN": 22.11, "HSE06": 22.15, "PBEsol": 21.74}, {"member": "NEtMe", "note": "4f7/2 of Hf in C9H24HfN3, bonded to 3 N, and to 3 O of the surface; its sort is unchecked against measurements", "r²SCAN": 21.17, "HSE06": 21.17, "PBEsol": 20.87}, {"member": "NMe₂", "note": "4f7/2 of Hf in C6H18HfN3, bonded to 3 N, and to 3 O of the surface; its sort is unchecked against measurements", "r²SCAN": 20.92, "HSE06": 20.9, "PBEsol": 20.62}], "agreement": {"margin": 0.1, "all methods": {"on_each_member's_sign": {"agree": 3, "disagree": 0}, "on_each_pair's_order": {"agree": 3, "disagree": 0}}, "HSE06 against r²SCAN": {"on_each_member's_sign": {"agree": 3, "disagree": 0}, "on_each_pair's_order": {"agree": 3, "disagree": 0}, "mean_difference": 0.00667, "mean_absolute_difference_as_percent_of_the_mean_size": 0.1, "mean_absolute_difference_in_changes_between_members_as_percent_of_their_mean_size": 5.0}, "PBEsol against r²SCAN": {"on_each_member's_sign": {"agree": 3, "disagree": 0}, "on_each_pair's_order": {"agree": 3, "disagree": 0}, "mean_difference": -0.323, "mean_absolute_difference_as_percent_of_the_mean_size": 1.5, "mean_absolute_difference_in_changes_between_members_as_percent_of_their_mean_size": 5.9}}}, {"quantity": "shift from the substrate's own line, of a surface atom that the species has changed, in eV", "methods_and_checks": ["Plane-wave PAW DFT in VASP 6.6.1, as the difference of total energies with and without a core hole, corrected on a surface for the hole's periodic images. Each functional takes the same structure, which r²SCAN+rVV10 in our DFT code relaxed, mostly from a learned potential's proposal. Each element's binding energies are tied to one measured line, so the functionals' agreement on their size shows little, and it's their changes between members that test them. The runs have a frozen core, and on our test molecules r²SCAN's 2p shifts of Al, Si, P and S were on average 6 to 7% larger than all-electron PySCF's, by up to 0.6 eV, and some metals' were off by as large a share or more. A small shift whose initial- and final-state parts nearly cancel can be off by a larger one. A member with unlike atoms of an element gives the sort that its note names. Unless the quantity names an element, that atom can be of another element from one member to the next, as the one that binds comes first. Outside metals each face has its own zero, its vacuum level, so a change of binding energy between faces includes that of their potentials, and spectra wouldn't show it as it stands. Members can differ in their site and coverage, and their own records have the known errors."], "members": [{"member": "Cl", "note": "3d5/2 of surface Zr bonded to 6 O, and to Cl of the species; its sort is unchecked against measurements", "r²SCAN": 0.16, "HSE06": 0.18, "PBEsol": 0.13}, {"member": "NEtMe", "note": "1s of surface O bonded to 2 Zr, and to Hf of the species; its sort is unchecked against measurements", "r²SCAN": -0.33, "HSE06": -0.34, "PBEsol": -0.32}, {"member": "NMe₂", "note": "1s of surface O bonded to 2 Zr, and to Hf of the species; its sort is unchecked against measurements", "r²SCAN": -0.13, "HSE06": -0.15, "PBEsol": -0.12}], "agreement": {"margin": 0.1, "all methods": {"on_each_member's_sign": {"agree": 3, "disagree": 0}, "on_each_pair's_order": {"agree": 3, "disagree": 0}}, "HSE06 against r²SCAN": {"on_each_member's_sign": {"agree": 3, "disagree": 0}, "on_each_pair's_order": {"agree": 3, "disagree": 0}, "mean_difference": -0.00333, "mean_absolute_difference_as_percent_of_the_mean_size": 8.1, "mean_absolute_difference_in_changes_between_members_as_percent_of_their_mean_size": 8.2}, "PBEsol against r²SCAN": {"on_each_member's_sign": {"agree": 3, "disagree": 0}, "on_each_pair's_order": {"agree": 3, "disagree": 0}, "mean_difference": -0.00333, "mean_absolute_difference_as_percent_of_the_mean_size": 8.1, "mean_absolute_difference_in_changes_between_members_as_percent_of_their_mean_size": 8.2}}}, {"quantity": "N 1s binding energy from the clean face's vacuum level, in eV", "methods_and_checks": ["Plane-wave PAW DFT in VASP 6.6.1, as the difference of total energies with and without a core hole, corrected on a surface for the hole's periodic images. Each functional takes the same structure, which r²SCAN+rVV10 in our DFT code relaxed, mostly from a learned potential's proposal. Each element's binding energies are tied to one measured line, so the functionals' agreement on their size shows little, and it's their changes between members that test them. The runs have a frozen core, and on our test molecules r²SCAN's 2p shifts of Al, Si, P and S were on average 6 to 7% larger than all-electron PySCF's, by up to 0.6 eV, and some metals' were off by as large a share or more. A small shift whose initial- and final-state parts nearly cancel can be off by a larger one. A member with unlike atoms of an element gives the sort that its note names. Unless the quantity names an element, that atom can be of another element from one member to the next, as the one that binds comes first. Outside metals each face has its own zero, its vacuum level, so a change of binding energy between faces includes that of their potentials, and spectra wouldn't show it as it stands. Members can differ in their site and coverage, and their own records have the known errors."], "members": [{"member": "NEtMe", "note": "1s of N in C3H8N, bonded to 2 C, and to Zr of the surface; its sort is unchecked against measurements", "r²SCAN": 401.91, "HSE06": 401.91, "PBEsol": 402.15}, {"member": "NMe₂", "note": "1s of N in C2H6N, bonded to 2 C, and to Zr of the surface; its sort is unchecked against measurements", "r²SCAN": 401.95, "HSE06": 401.94, "PBEsol": 402.19}], "agreement": {"margin": 0.1, "all methods": {"on_each_member's_sign": {"agree": 2, "disagree": 0}, "on_each_pair's_order": {"agree": 0, "disagree": 0, "too_close_to_tell": 1}}, "HSE06 against r²SCAN": {"on_each_member's_sign": {"agree": 2, "disagree": 0}, "on_each_pair's_order": {"agree": 0, "disagree": 0, "too_close_to_tell": 1}, "mean_difference": -0.005, "mean_absolute_difference_as_percent_of_the_mean_size": 0.0, "mean_absolute_difference_in_changes_between_members_as_percent_of_their_mean_size": null}, "PBEsol against r²SCAN": {"on_each_member's_sign": {"agree": 2, "disagree": 0}, "on_each_pair's_order": {"agree": 0, "disagree": 0, "too_close_to_tell": 1}, "mean_difference": 0.24, "mean_absolute_difference_as_percent_of_the_mean_size": 0.1, "mean_absolute_difference_in_changes_between_members_as_percent_of_their_mean_size": null}}}, {"quantity": "C 1s binding energy from the clean face's vacuum level, in eV", "methods_and_checks": ["Plane-wave PAW DFT in VASP 6.6.1, as the difference of total energies with and without a core hole, corrected on a surface for the hole's periodic images. Each functional takes the same structure, which r²SCAN+rVV10 in our DFT code relaxed, mostly from a learned potential's proposal. Each element's binding energies are tied to one measured line, so the functionals' agreement on their size shows little, and it's their changes between members that test them. The runs have a frozen core, and on our test molecules r²SCAN's 2p shifts of Al, Si, P and S were on average 6 to 7% larger than all-electron PySCF's, by up to 0.6 eV, and some metals' were off by as large a share or more. A small shift whose initial- and final-state parts nearly cancel can be off by a larger one. A member with unlike atoms of an element gives the sort that its note names. Unless the quantity names an element, that atom can be of another element from one member to the next, as the one that binds comes first. Outside metals each face has its own zero, its vacuum level, so a change of binding energy between faces includes that of their potentials, and spectra wouldn't show it as it stands. Members can differ in their site and coverage, and their own records have the known errors."], "members": [{"member": "NEtMe", "note": "1s of C in C9H24HfN3, bonded to 3 H and N; its sort is unchecked against measurements", "r²SCAN": 290.57, "HSE06": 290.61, "PBEsol": 290.54}, {"member": "NMe₂", "note": "1s of C in C6H18HfN3, bonded to 3 H and N; its sort is unchecked against measurements", "r²SCAN": 290.79, "HSE06": 290.8, "PBEsol": 290.79}], "agreement": {"margin": 0.1, "all methods": {"on_each_member's_sign": {"agree": 2, "disagree": 0}, "on_each_pair's_order": {"agree": 1, "disagree": 0}}, "HSE06 against r²SCAN": {"on_each_member's_sign": {"agree": 2, "disagree": 0}, "on_each_pair's_order": {"agree": 1, "disagree": 0}, "mean_difference": 0.025, "mean_absolute_difference_as_percent_of_the_mean_size": 0.0, "mean_absolute_difference_in_changes_between_members_as_percent_of_their_mean_size": 13.6}, "PBEsol against r²SCAN": {"on_each_member's_sign": {"agree": 2, "disagree": 0}, "on_each_pair's_order": {"agree": 1, "disagree": 0}, "mean_difference": -0.015, "mean_absolute_difference_as_percent_of_the_mean_size": 0.0, "mean_absolute_difference_in_changes_between_members_as_percent_of_their_mean_size": 13.6}}}]}